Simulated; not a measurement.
{"formula": "MnNi2Ge3", "space_group": "Cmmm", "property": "relaxed structure and formation energy", "method": {"name": "r²SCAN", "program": "dft", "known_error": "On magnetic metals in our tests, it missed measured formation enthalpies by 0.08 eV per atom and volumes by 2% on average. Its competing phases and elements may have used any of our builds. Put on one zero, their energies agreed within 0.13 meV per atom in nine of ten, but about one magnetic run in fifty ended in another state."}, "notes": ["A learned potential took the relaxation's first steps, and DFT finished it. No distortion of lower symmetry was looked for, except any that an order of spins or orbitals brings, so the crystal may be unstable against one.", "The hull is built from a list of measured and predicted phases of these elements, in the same method. Most of those were relaxed by a learned potential and then loosely by DFT, which in a few left the potential's cell as it was.", "In our tests the cohesive energies of 22 transition metals missed by 0.4 eV per atom on average, and a compound carries its elements' errors in proportion.", "The states at the Fermi level are averaged over about 0.1 eV.", "A label such as Ge1 counts that element's sites, in the structure's order.", "The formation energy is relative to antiferromagnetic δ-Mn (lower in r²SCAN than its usual form), ferromagnetic fcc Ni and diamond Ge.", "Our list of phases has no other structure of this formula, so none was compared.", "r²SCAN can give a metal moments that are too large, or that the real one lacks, and can choose the wrong order."], "structure": {"cell": {"a": 4.981, "b": 8.961, "c": 3.932}, "sites": [["Mn", "2a", 0, 0, 0], ["Ni", "4e", 0.25, 0.25, 0], ["Ge", "2b", 0.5, 0, 0], ["Ge", "4j", 0, 0.1738, 0.5]], "relaxed_in": "r²SCAN", "before_relaxation": {"source": "a calculated one from the Open Quantum Materials Database", "space_group": "Cmmm", "cell": {"a": 4.844, "b": 9.09, "c": 3.928}, "sites": [["Mn", "2a", 0, 0, 0], ["Ni", "4e", 0.25, 0.25, 0], ["Ge", "2b", 0.5, 0, 0], ["Ge", "4j", 0, 0.1572, 0.5]]}}, "values": {"formation_energy_eV_per_atom": -0.134, "energy_above_hull_meV_per_atom": 121, "cohesive_energy_eV_per_atom": 4.16, "band_gap_eV": 0.0, "states_at_fermi_level_per_eV_per_atom": 0.53, "unenhanced_sommerfeld_coefficient_mJ_per_K2_per_mol_of_atoms": 1.25, "density_g_per_cm3": 7.38, "volume_Å3_per_atom": 14.62, "magnetic_order": "antiferromagnetic", "kind_of_order_is_decided_in_this_method": true, "net_moment_μB_per_formula_unit": 0.0, "dimensions_of_bonding": 3, "is_polar": false, "nearest_neighbours_Å": {"Ni–Ge": 2.43, "Mn–Ge": 2.49}, "neighbours": {"Mn": "6 Ge (2 at 2.49 and 4 at 2.51 Å) and 4 Ni at 2.56 Å", "Ni": "6 Ge (4 at 2.43 and 2 at 2.56 Å), 2 Ni at 2.49 Å and 2 Mn at 2.56 Å", "Ge1": "2 Mn at 2.49 Å and 4 Ni at 2.56 Å", "Ge2": "4 Ni at 2.43 Å, 2 Mn at 2.51 Å and 2 Ge at 2.84 Å"}, "shortest_distances_of_other_pairs_Å": {"Mn–Mn": 3.93}, "lowest_mixture_of_other_formulas": [{"formula": "MnNiGe", "space_group": "P-62m", "share_of_atoms": 0.5, "formation_energy_eV_per_atom": -0.334, "structure_is_from": "our own calculations"}, {"formula": "NiGe", "space_group": "Pnma", "share_of_atoms": 0.333, "formation_energy_eV_per_atom": -0.263, "structure_is_from": "the Materials Project"}, {"formula": "Ge", "share_of_atoms": 0.167}], "energy_above_that_mixture_meV_per_atom": 121}, "run_times": {"relaxation_and_ground_state": ["The learned potential PET-OMat, first guess at the structure, which DFT may not use (6 atoms): 12 s on 4 vCPUs (AMD EPYC).", "r²SCAN single point, 6 runs (6 atoms, spin-polarised): from 10 s (120 k-points) to 44 s (960 k-points) on 4 vCPUs, summing to 1.9 min.", "r²SCAN single point, 6 runs (12 atoms, spin-polarised): from 8 s (288 k-points, light settings) to 18 s (504 k-points) on 16 vCPUs (AMD EPYC), summing to 74 s.", "r²SCAN relaxation, 4 runs (spin-polarised): from 16 s (6 atoms, 420 k-points, 9 steps) to 19 s (12 atoms, 256 k-points, 5 steps) on 16 vCPUs (AMD EPYC), summing to 71 s.", "r²SCAN single point with band energies (12 atoms, 504 k-points, bands at 240 k-points, spin-polarised): 32 s on 16 vCPUs (AMD EPYC).", "Together these used 55 vCPU-minutes."]}}